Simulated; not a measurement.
{"formula": "Rb2BaCdAs2", "space_group": "Pmc2_1", "property": "Bader charges", "method": {"name": "r²SCAN+rVV10, with Bader's analysis of the density", "program": "our DFT code", "known_error": "In our tests on over 100 crystals, our DFT code's and VASP's mean charges of an element differed by 0.01 e in the median, and by about 0.3 e at most, in perchlorates, where our DFT code's match a calculation with all the electrons."}, "notes": ["Sites are numbered by element in the order of the structure's list, and are given only where an element's atoms differ by 0.05 e or more.", "A Bader charge is not an oxidation state: in a salt it's usually smaller, and in an alloy it also counts how the atoms share the space.", "Our own script averages the atoms' charges, and gives any maximum of the density on a bond between two like atoms of a non-metal or metalloid to those atoms."], "caution": "The crystal's structure or ground state is in some doubt; see the notes after the results.", "structure": {"cell": {"a": 4.832, "b": 9.694, "c": 8.145}, "sites": [["Rb", "2a", 0, 0.1632, 0], ["Rb", "2b", 0.5, 0.0767, 0.3206], ["Ba", "2a", 0, 0.4477, 0.3415], ["Cd", "2b", 0.5, 0.3249, 0.6819], ["As", "2a", 0, 0.1893, 0.5982], ["As", "2b", 0.5, 0.3974, 0.0463]], "relaxed_in": "r²SCAN+rVV10", "starting_structure": "a calculated one from the Alexandria database"}, "values": {"mean_charges_e": {"Rb": 0.7, "Ba": 1.28, "Cd": 0.28, "As": -1.48}, "charges_of_unlike_sites_e": {"As1": -1.44, "As2": -1.52}, "mean_basin_volumes_Å3": {"Rb": 28.5, "Ba": 28.3, "Cd": 25.3, "As": 40.1}}, "ground_state": {"method": "r²SCAN+rVV10", "program": "our DFT code", "energy_above_hull_meV_per_atom": 2, "magnetic_order": "none"}, "notes_on_the_results": {"notes": ["The remaining notes are on the crystal's structure and ground state.", "At its size, the gap in r²SCAN+rVV10 is typically 20 to 40% too narrow, by our tests, and can be under half the real one."]}, "run_times": {"this_property": ["Our DFT code, r²SCAN+rVV10 single point with Bader charges (12 atoms, 108 k-points): 87 s on 4 vCPUs (Intel Xeon)."]}}